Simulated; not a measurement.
{"formula": "Cu2ZnIn2S5", "space_group": "Cm", "property": "Seebeck coefficient against doping and temperature", "of": {"carriers": "holes"}, "method": {"name": "Boltzmann equation at a constant relaxation time, on HSE06's bands with spin–orbit coupling, as our own script fitted them to its levels and r²SCAN's", "program": "The DFT code and BoltzTraP2 26.3.1", "known_error": "In our tests on 16 doped crystals with gaps under 1 eV in r²SCAN, it missed 66 measured coefficients by 20 μV/K in the median, and nine in ten by under 70. Our checks add no k-points between the lines that a note describes, so a value can occasionally be off by several times what they show, above all where many bands cross near an edge, as in a supercell."}, "notes": ["Each mass is that of one parabolic band with as many holes and the same conductivity or Seebeck coefficient.", "While one sign of carrier conducts, the coefficient depends on how the relaxation time changes with energy, and not on its length. The second set of values has scattering in proportion to the density of states, which in doped crystals missed measurements by more, nearly always falling short, and sometimes had the wrong sign.", "Doping only moves the Fermi level in the static crystal's bands, which is crude at 10²¹ per cm³. Phonon drag and polarons are left out, and whether the crystal can be so doped or so heated isn't calculated.", "The remaining notes are on the crystal's structure and ground state.", "r²SCAN puts Cu's and Ag's filled d levels too high, so such a compound's gap is typically 0.6 to 1.1 eV too narrow, and can close."], "caution": "Some of these results are doubtful; see the notes after them.", "structure": {"cell": {"a": 20.263, "b": 3.91, "c": 5.477, "beta": 105.68}, "sites": [["Cu", "2a", 0, 0, 0], ["Cu", "2a", 0.1998, 0, 0.2017], ["Zn", "2a", 0.4062, 0, 0.4154], ["In", "2a", 0.5965, 0, 0.6031], ["In", "2a", 0.8025, 0, 0.8183], ["S", "2a", 0.1005, 0, 0.3269], ["S", "2a", 0.3004, 0, 0.5311], ["S", "2a", 0.4963, 0, 0.7749], ["S", "2a", 0.7001, 0, 0.98], ["S", "2a", 0.9073, 0, 0.1755]], "relaxed_in": "r²SCAN", "starting_structure": "a calculated one from the Materials Project"}, "values": {"net_doping_per_cm3": [1e+18, 1e+19, 1e+20, 1e+21], "seebeck_coefficient_microvolt_per_K": {"300 K": [520, 322, 129, 35], "600 K": [589, 391, 197, 72], "900 K": [638, 445, 252, 110]}, "seebeck_coefficient_with_scattering_by_density_of_states_microvolt_per_K": {"300 K": [507, 309, 113, -12], "600 K": [562, 363, 165, 1], "900 K": [520, 398, 201, 26]}, "seebeck_coefficient_by_axis_microvolt_per_K": {"best conducting": {"300 K": [520, 321, 128, 22], "600 K": [584, 386, 191, 55], "900 K": [631, 435, 240, 93]}, "second": {"300 K": [524, 326, 134, 46], "600 K": [599, 401, 208, 86], "900 K": [649, 460, 267, 119]}, "third": {"300 K": [null, null, null, 160], "600 K": [null, null, null, 205], "900 K": [803, 698, 491, 227]}}, "conductivity_over_relaxation_time_1e18_per_ohm_m_s": {"300 K": [0.041, 0.41, 3.8, 22], "600 K": [0.035, 0.35, 3.3, 22], "900 K": [0.03, 0.3, 2.8, 21]}, "conductivity_over_relaxation_time_by_axis_1e18_per_ohm_m_s": {"best conducting": {"300 K": [0.1, 0.99, 9.2, 48], "600 K": [0.083, 0.83, 7.8, 45], "900 K": [0.069, 0.69, 6.5, 42]}, "second": {"300 K": [0.023, 0.23, 2.2, 17], "600 K": [0.021, 0.21, 2.0, 16], "900 K": [0.019, 0.19, 1.8, 15]}, "third": {"300 K": [null, null, null, 3.2], "600 K": [null, null, null, 4.2], "900 K": [0.0018, 0.017, 0.2, 4.9]}}, "undoped_seebeck_coefficient_microvolt_per_K": {"600 K": -597, "900 K": -418}, "undoped_seebeck_coefficient_with_scattering_by_density_of_states_microvolt_per_K": {"600 K": -962, "900 K": -644}, "undoped_seebeck_coefficient_by_axis_microvolt_per_K": {"best conducting": {"600 K": -193, "900 K": -153}, "second": {"600 K": -770, "900 K": -526}, "third": {"600 K": -1035, "900 K": -699}}, "undoped_conductivity_over_relaxation_time_1e18_per_ohm_m_s": {"600 K": 5.9e-05, "900 K": 0.0043}, "undoped_conductivity_over_relaxation_time_by_axis_1e18_per_ohm_m_s": {"best conducting": {"600 K": 7.5e-05, "900 K": 0.0053}, "second": {"600 K": 5.7e-05, "900 K": 0.0042}, "third": {"600 K": 4.6e-05, "900 K": 0.0034}}, "undoped_carriers_of_each_sign_per_cm3": {"600 K": 330000000000000.0, "900 K": 2.6e+16}, "fermi_level_below_the_valence_band_top_eV": {"300 K": [-0.1, -0.04, 0.04, 0.27], "600 K": [-0.25, -0.13, 0.0, 0.25], "900 K": [-0.42, -0.24, -0.05, 0.22]}, "conductivity_mass_in_electron_masses": {"300 K": [0.69, 0.69, 0.74, 1.3], "600 K": [0.81, 0.81, 0.86, 1.3], "900 K": [0.95, 0.95, 0.99, 1.4]}, "seebeck_mass_in_electron_masses": {"300 K": [1.2, 1.2, 1.1, 1.2], "600 K": [1.0, 1.0, 1.0, 1.2], "900 K": [1.1, 1.1, 1.1, 1.3]}, "highest_power_factor_over_relaxation_time_1e10_W_per_m_K2_s": {"300 K": 6.8, "600 K": 13, "900 K": 25}, "doping_at_that_power_factor_per_cm3": {"300 K": 6e+19, "600 K": 1e+20, "900 K": 1e+21}, "seebeck_coefficient_at_that_power_factor_microvolt_per_K": {"300 K": 172, "600 K": 170, "900 K": 110}, "gap_of_these_bands_eV": 1.17}, "ground_state": {"method": "r²SCAN", "program": "dft", "energy_above_hull_meV_per_atom": 12, "magnetic_order": "none"}, "notes_on_the_results": {"notes": ["The bands are r²SCAN's, corrected by a fit to HSE06's own levels at 48 k-points. Near the edges the fit misses a point that is left out of it by about 3 meV, on average.", "The bands have a gap of 1.17 eV, against a gap of 0.31 eV in r²SCAN with spin–orbit coupling.", "Within 0.3 eV of their top, the valence bands have maxima at the zone-boundary point k = (1, 0, 0) (one valley) and at Γ (one valley, 0.22 eV lower). Here k is in the reciprocal axes of the conventional cell. Valleys with a barrier of under 15 meV between them count as one. Where two bands cross, the interpolation can make the crossing look like a valley.", "The sums count the calculated bands' states within 1.2 eV of the band edges, with BoltzTraP2's limit on the Fermi function's argument (fd._FD_XMAX) set to 60. For the second set, our script finds the mean squared velocity at each energy in bins of 0.005 meV, on up to eight randomly shifted k-meshes.", "BoltzTraP2 interpolated the bands from 910 k-points that symmetry leaves distinct, and misses further points near the edges by about 1 meV. The crystal's lattice planes lie up to 9.8 Å apart, so each k-point near a band edge was put on a line of 16 across the zone, at right angles to those planes. As a check, the sums were repeated with lines of half as many, and with a Fourier series that is smoother from one line to the next, each time with other random shifts. That changes the given tables of Seebeck coefficients and conductivities by 3% or less, with a coefficient's size taken as at least 86 μV/K and at most 500. The values along an axis are null wherever it conducts under 2% as well as the best, since the fit's errors of a few meV can exceed the bands' own dispersion along it.", "At 900 K and light doping, the undoped crystal's own electrons and holes shrink the second set's values. Those values then hang on the gap.", "The undoped values hang on the gap, and the coefficient above all on the assumption that electrons and holes have the same relaxation time. At 600 and 900 K they hold only for a perfect crystal, since a real one's defects can outnumber so few carriers. At 300 K so few carriers cross the gap that they aren't given.", "The values without an axis are for grains of all orientations side by side. In so low a symmetry the axes are the conductivity's principal ones, which are found anew at each doping and temperature. It can conduct under 5% as well along the third as it does at best, so the coefficient there is of little use, and a few carriers of the other sign can set it.", "The highest power factor is sought among the dopings of 10¹⁷ to 10²¹ per cm³ that give the coefficient the carriers' own sign, and leave the Fermi level within 0.5 eV of the gap. At 900 K it is still rising at one of those limits."]}, "run_times": {"this_property": ["r²SCAN+SOC single point with band energies, 11 runs (10 atoms, 100 k-points): from 24 s (bands at 6 k-points) to 1.8 min (bands at 123 k-points) on 16 vCPUs, summing to 10 min.", "Gaussian-process model of a hybrid's correction to the bands, 3 runs: 2 to 3 s each on 4 vCPUs (Intel Xeon), summing to 7 s.", "HSE06+SOC single point with band energies, 2 runs (10 atoms, 15 k-points, light settings): 4.9 min (bands at 19 k-points) and 5.0 min (bands at 23 k-points) on 16 vCPUs.", "BoltzTraP2, band interpolation and Boltzmann transport, 3 runs (10 atoms, 12 bands): from 47 s to 73 s (both of those: 910 irreducible k-points) on 4 vCPUs (Intel Xeon), summing to 3.1 min.", "BoltzTraP2, band interpolation and search for valleys (10 atoms, 12 bands, 300 irreducible k-points): 25 s on 4 vCPUs (Intel Xeon).", "Together these used 5.6 vCPU-hours."]}}